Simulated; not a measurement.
{"formula": "SrCa2SiO", "space_group": "P4/mmm", "property": "relaxed structure and formation energy", "method": {"name": "r²SCAN", "program": "dft", "known_error": "On compounds other than oxides and halides in our tests, it missed measured formation enthalpies by 0.06 eV per atom and volumes by 1.6% on average. Its competing phases and elements may have used any of our builds. Put on one zero, their energies agreed within 0.13 meV per atom in nine of ten, but about one magnetic run in fifty ended in another state."}, "notes": ["A learned potential took the relaxation's first steps, and DFT finished it. No distortion of lower symmetry was looked for, except any that an order of spins or orbitals brings, so the crystal may be unstable against one.", "The hull is built from a list of measured and predicted phases of these elements, in the same method. Most of those were relaxed by a learned potential and then loosely by DFT, which in a few left the potential's cell as it was.", "The formation energy is relative to fcc Sr (ferromagnetic in r²SCAN, unlike the real metal; the moments lower that metal by about 8 meV per Sr atom), fcc Ca, diamond Si and O₂ molecules.", "Our list of phases has no other structure of this formula, so none was compared."], "caution": "Some of these results are doubtful; see the notes after them.", "values": {"formation_energy_eV_per_atom": -1.556, "energy_above_hull_meV_per_atom": 60, "cohesive_energy_eV_per_atom": 4.25, "band_gap_eV": 0.0, "states_at_fermi_level_per_eV_per_atom": 0.006, "unenhanced_sommerfeld_coefficient_mJ_per_K2_per_mol_of_atoms": 0.013, "density_g_per_cm3": 3.15, "volume_Å3_per_atom": 22.36, "magnetic_order": "none", "dimensions_of_bonding": 3, "is_polar": false, "nearest_neighbours_Å": {"Ca–O": 2.38, "Sr–O": 2.47, "Sr–Si": 3.36}, "neighbours": {"Sr": "2 O at 2.47 Å (180° apart) and 4 Si at 3.36 Å", "Ca": "2 O at 2.38 Å (180° apart), 4 Ca at 3.36 Å, 4 Sr at 3.43 Å and 4 Si at 3.43 Å", "Si": "4 Sr at 3.36 Å and 8 Ca at 3.43 Å [cuboctahedron]", "O": "4 Ca at 2.38 Å and 2 Sr at 2.47 Å [OCa₄Sr₂ octahedron]"}, "lowest_mixture_of_other_formulas": [{"formula": "SrCaSi", "space_group": "Pnma", "share_of_atoms": 0.6, "formation_energy_eV_per_atom": -0.547, "structure_is_from": "the Materials Project"}, {"formula": "CaO", "space_group": "Fm-3m", "share_of_atoms": 0.4, "formation_energy_eV_per_atom": -3.219, "structure_is_from": "the Materials Project"}], "energy_above_that_mixture_meV_per_atom": 60}, "structure": {"cell": {"a": 4.755, "c": 4.947}, "sites": [["Sr", "1a", 0, 0, 0], ["Ca", "2e", 0, 0.5, 0.5], ["Si", "1c", 0.5, 0.5, 0], ["O", "1b", 0, 0, 0.5]], "relaxed_in": "r²SCAN", "before_relaxation": {"source": "a calculated one from the Alexandria database", "space_group": "P4/mmm", "cell": {"a": 4.776, "c": 4.986}, "sites": [["Sr", "1a", 0, 0, 0], ["Ca", "2e", 0, 0.5, 0.5], ["Si", "1c", 0.5, 0.5, 0], ["O", "1b", 0, 0, 0.5]]}}, "notes_on_the_results": {"notes": ["The states at the Fermi level are averaged over about 0.1 eV. The mesh of k-points doesn't resolve so few, so they and the Sommerfeld coefficient are only rough.", "No moments survive from a start with parallel spins.", "Any gap is under 0.05 eV, as the valence and conduction bands touch or nearly do.", "Its bands, in r²SCAN, touch or overlap only slightly, and that functional can close a real gap."]}, "run_times": {"relaxation_and_ground_state": ["The learned potential PET-MAD, first guess at the structure, which DFT may not use (5 atoms): 13 s on 4 vCPUs (AMD EPYC).", "r²SCAN single point, 4 runs (5 atoms): from 7 s (288 k-points, light settings) to 12 s (768 k-points) on 4 vCPUs (AMD EPYC), summing to 39 s.", "r²SCAN relaxation (5 atoms, 320 k-points, 4 steps): 12 s on 4 vCPUs (AMD EPYC).", "r²SCAN single point with band energies, 3 runs (5 atoms, 392 k-points): from 9 s (bands at 193 k-points) to 9 s (bands at 19 k-points) on 4 vCPUs (AMD EPYC), summing to 27 s.", "r²SCAN single point with band energies (5 atoms, 392 k-points, bands at 594 k-points): 8 s on 16 vCPUs (AMD EPYC).", "Together these used 8.2 vCPU-minutes."]}}